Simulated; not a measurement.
{"formula": "Dy7Ir2Te2", "space_group": "Imm2", "property": "Bader charges", "method": {"name": "r²SCAN, with Bader's analysis of the density", "program": "our DFT code", "known_error": "In our tests on ten compounds of lanthanides with 4f in the core, our DFT code's charge on the lanthanide was 0.03 to 0.08 e higher than VASP's, and no other element's differed by more."}, "notes": ["Sites are numbered by element in the order of the structure's list, and are given only where an element's atoms differ by 0.05 e or more.", "A Bader charge is not an oxidation state: in a salt it's usually smaller, and in an alloy it also counts how the atoms share the space.", "Our own script averages the atoms' charges, and gives any maximum of the density on a bond between two like atoms of a non-metal or metalloid to those atoms.", "Electrons between the atoms, as in an electride, count as an atom's unless the density has a maximum there.", "The values leave out spin–orbit coupling.", "The remaining notes are on the crystal's structure and ground state.", "Dy is calculated as trivalent, with its 4f electrons held in the core, so their moment and levels are left out. Its PAW file is pslibrary's, regenerated with an added f projector that was set by agreement with VASP.", "The ground state's values with spin–orbit coupling are our DFT code's without it, plus the changes that VASP finds in r²SCAN, since our DFT code can't add it with our PAW files that hold 4f electrons in the core."], "values": {"mean_charges_e": {"Dy": 1.24, "Ir": -2.81, "Te": -1.54}, "charges_of_unlike_sites_e": {"Dy1": 0.99, "Dy2": 1.38, "Dy3": 1.19, "Dy4": 1.28, "Te1": -1.51, "Te2": -1.58}, "mean_basin_volumes_Å3": {"Dy": 20.6, "Ir": 36.3, "Te": 37.8}}, "structure": {"cell": {"a": 3.947, "b": 15.701, "c": 9.436}, "sites": [["Dy", "2a", 0, 0, 0], ["Dy", "4d", 0, 0.131, 0.4147], ["Dy", "4d", 0, 0.3148, 0.625], ["Dy", "4d", 0, 0.3536, 0.2682], ["Ir", "4d", 0, 0.2394, 0.9271], ["Te", "2a", 0, 0, 0.6627], ["Te", "2b", 0, 0.5, 0.7605]], "relaxed_in": "r²SCAN", "starting_structure": "a calculated one from the Materials Project"}, "ground_state": {"method": "r²SCAN", "program": "our DFT code", "energy_above_hull_meV_per_atom": 0, "magnetic_order_without_4f_moments": "none"}, "run_times": {"this_property": ["Our DFT code, r²SCAN single point with Bader charges (11 atoms, 320 k-points): 72 s on 4 vCPUs (AMD EPYC)."]}}